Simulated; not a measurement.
{"formula": "C15H16O5", "space_group": "P-1", "property": "Bader charges", "method": {"name": "r²SCAN+rVV10, with Bader's analysis of the density", "program": "our DFT code", "known_error": "In our tests on over 100 crystals, our DFT code's and VASP's mean charges of an element differed by 0.01 e in the median, and by about 0.3 e at most, in perchlorates, where our DFT code's match a calculation with all the electrons."}, "notes": ["Sites are numbered by element in the order of the structure's list, and are given only where an element's atoms differ by 0.05 e or more.", "A Bader charge is not an oxidation state: in a salt it's usually smaller, and in an alloy it also counts how the atoms share the space.", "Our own script averages the atoms' charges, and gives any maximum of the density on a bond between two like atoms of a non-metal or metalloid to those atoms.", "The remaining notes are on the crystal's structure and ground state.", "In a crystal of molecules, the gap in r²SCAN+rVV10 was typically 35 to 45% narrower than by G₀W₀ in our tests."], "structure": {"cell": {"a": 5.223, "b": 9.793, "c": 12.262, "alpha": 85.8, "beta": 81.92, "gamma": 87.73}, "sites": [["C", "2i", 0.0001, 0.2642, 0.4301], ["C", "2i", -0.0009, 0.7792, 0.0376], ["C", "2i", 0.0324, 0.2211, 0.0816], ["C", "2i", 0.0398, 0.7722, 0.2611], ["C", "2i", 0.1005, 0.1907, 0.5308], ["C", "2i", 0.1132, 0.7836, 0.3738], ["C", "2i", 0.1366, 0.3126, 0.7711], ["C", "2i", 0.1528, 0.3089, 0.8842], ["C", "2i", 0.1743, 0.8252, 0.6242], ["C", "2i", 0.1712, 0.6237, 0.5169], ["C", "2i", 0.1725, 0.8629, 0.074], ["C", "2i", 0.1916, 0.8581, 0.1865], ["C", "2i", 0.2085, 0.325, 0.3431], ["C", "2i", 0.3577, 0.9315, 0.2468], ["C", "2i", 0.47, 0.4797, 0.8529], ["H", "2i", -0.0003, 0.3244, 0.1101], ["H", "2i", 0.0588, 0.9089, 0.6619], ["H", "2i", 0.1027, 0.8478, 0.8683], ["H", "2i", 0.1435, 0.082, 0.5235], ["H", "2i", 0.1171, 0.3924, 0.2839], ["H", "2i", 0.2297, 0.1898, 0.0952], ["H", "2i", 0.2503, 0.3806, 0.7115], ["H", "2i", 0.2578, 0.7651, 0.6894], ["H", "2i", 0.2746, 0.2393, 0.5473], ["H", "2i", 0.2906, 0.9303, 0.0148], ["H", "2i", 0.3164, 0.2432, 0.2991], ["H", "2i", 0.3322, 0.8686, 0.5658], ["H", "2i", 0.3408, 0.3853, 0.3799], ["H", "2i", 0.3519, 0.5506, 0.8062], ["H", "2i", 0.3971, 0.578, 0.2047], ["H", "2i", 0.4234, 0.4636, 0.0961], ["O", "2i", 0.2429, 0.6583, 0.4073], ["O", "2i", 0.2451, 0.518, 0.5595], ["O", "2i", 0.3028, 0.8887, 0.3578], ["O", "2i", 0.3104, 0.3892, 0.9275], ["O", "2i", 0.4841, 0.9826, 0.784]], "relaxed_in": "r²SCAN+rVV10", "starting_structure": "a measured one from the Crystallography Open Database"}, "values": {"mean_charges_e": {"C": 0.33, "H": 0.05, "O": -1.17}, "charges_of_unlike_sites_e": {"C1": 0.07, "C2": 0.02, "C3": -0.01, "C4": -0.03, "C5": 0.0, "C6": 0.91, "C7": -0.01, "C8": 0.54, "C9": -0.02, "C10": 1.61, "C11": 0.0, "C12": -0.02, "C13": -0.03, "C14": 1.56, "C15": 0.43, "H1": 0.02, "H2": 0.02, "H3": 0.06, "H4": 0.06, "H5": 0.01, "H6": 0.05, "H7": 0.13, "H8": 0.03, "H9": 0.06, "H10": 0.08, "H11": 0.03, "H12": 0.03, "H13": 0.05, "H14": 0.03, "H15": 0.06, "H16": 0.08, "O1": -1.1, "O2": -1.23, "O3": -1.1, "O4": -1.16, "O5": -1.23}, "mean_basin_volumes_Å3": {"C": 8.5, "H": 6.3, "O": 15.5}}, "ground_state": {"method": "r²SCAN+rVV10", "program": "our DFT code", "energy_above_hull_meV_per_atom": 173, "magnetic_order": "none"}, "notes_on_the_results": {"notes": ["The remaining notes are on the crystal's structure and ground state.", "Its volume ends 7% smaller than in the measured structure from which it began. The calculation leaves out thermal and zero-point expansion."]}, "run_times": {"this_property": ["Our DFT code, r²SCAN+rVV10 single point with Bader charges (72 atoms, 72 k-points): 63 s on 16 vCPUs (Intel Xeon)."]}}